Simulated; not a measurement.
{"formula": "Y2Pt4Ga3Al", "space_group": "P-4m2", "property": "electric field gradients and quadrupole couplings", "method": {"name": "r²SCAN", "program": "dft", "known_error": "These runs use's own PAW data, which differ from the ground state's."}, "notes": ["The gradients are for atoms at rest. Vzz is the tensor's principal value of largest size. A coupling is the size of eQVzz/h, for the isotope's tabulated quadrupole moment Q (Stone, IAEA, INDC(NDS)-0833, 2021). A site's number counts its element's sites in the structure's order.", "Spin–orbit coupling is left out, which can move the gradients at and beside Pt. In our tests it moved some heavy elements' by next to nothing, and Bi's in Bi₂Se₃ by over half."], "caution": "Some of these results are doubtful; see the notes after them.", "values": {"sites": {"Y": {"Vzz_1e21_V_per_m2": 4.45, "asymmetry": 0.17}, "Pt1": {"Vzz_1e21_V_per_m2": 2.84, "asymmetry": 0.0, "Vzz_axis": "along c"}, "Pt2": {"Vzz_1e21_V_per_m2": 3.04, "asymmetry": 0.0, "Vzz_axis": "along c"}, "Pt3": {"Vzz_1e21_V_per_m2": 3.37, "asymmetry": 0.96, "Vzz_axis": "at right angles to c"}, "Ga1": {"Vzz_1e21_V_per_m2": -1.82, "asymmetry": 0.0, "isotope": "69Ga", "quadrupole_coupling_size_MHz": 7.52, "highest_NQR_line_MHz": 3.76}, "Ga2": {"Vzz_1e21_V_per_m2": -4.94, "asymmetry": 0.02, "isotope": "69Ga", "quadrupole_coupling_size_MHz": 20.4, "highest_NQR_line_MHz": 10.2}, "Al": {"Vzz_1e21_V_per_m2": -1.19, "asymmetry": 0.0, "isotope": "27Al", "quadrupole_coupling_size_MHz": 4.21, "highest_NQR_line_MHz": 1.26}}}, "structure": {"cell": {"a": 4.105, "c": 10.81}, "sites": [["Y", "2g", 0, 0.5, 0.2516], ["Pt", "1a", 0, 0, 0], ["Pt", "1b", 0.5, 0.5, 0], ["Pt", "2g", 0, 0.5, 0.6379], ["Ga", "1c", 0.5, 0.5, 0.5], ["Ga", "2g", 0, 0.5, 0.865], ["Al", "1d", 0, 0, 0.5]], "relaxed_in": "r²SCAN", "starting_structure": "a calculated one from the Alexandria database"}, "ground_state": {"method": "r²SCAN", "program": "dft", "energy_above_hull_meV_per_atom": 28, "magnetic_order": "none"}, "notes_on_the_results": {"notes": ["At Pt1, a coarser mesh of k-points changes the gradient by 8%.", "At Pt2, a coarser mesh of k-points changes the gradient by 6%.", "At Pt3, a coarser mesh of k-points changes the gradient by 19%.", "By Löwdin's projections in the DFT code, Pt1's d orbitals hold 8.97 electrons, and dxy + dx²−y² − (dxz + dyz)/2 − dz² is −0.06, with z along the axis of Vzz; Pt2's d orbitals hold 8.97 electrons, and dxy + dx²−y² − (dxz + dyz)/2 − dz² is −0.06, with z along the axis of Vzz; Pt3's d orbitals hold 9.03 electrons, and dxy + dx²−y² − (dxz + dyz)/2 − dz² is −0.02, with z along the axis of Vzz. These counts move charge from anions to cations, so they compare only between sites with like neighbours, and to about 0.03 electron. A positive imbalance makes Vzz more positive, but uneven p orbitals, which aren't counted, often outweigh it.", "The gradient at Pt1, Pt2 and Pt3 is what is left of large parts that cancel.", "At Y, Ga1, Ga2 and Al, a coarser mesh of k-points may change the gradient by up to a quarter, or by 0.04 × 10²¹ V/m² where it is small.", "We haven't compared a gradient at Pt1, Pt2 and Pt3 with measurement, so the known error doesn't cover it.", "Where the asymmetry is near 1, Vzz's sign and axis say little."]}, "run_times": {"this_property": ["r²SCAN single point with electric field gradients (10 atoms, 2,250 k-points): 89 s on 4 vCPUs (Intel Xeon).", "r²SCAN single point with electric field gradients on a coarser k-mesh as a check (10 atoms, 968 k-points): 1.7 min on 4 vCPUs (Intel Xeon).", "r²SCAN single point (10 atoms, 486 k-points): 34 s on 4 vCPUs (AMD EPYC).", "Together these used 15 vCPU-minutes."]}}